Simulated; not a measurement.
{"material": "amorphous SiO₂/largely crystalline HfO₂ with an oxide layer of Nb, at 3.6×10¹⁴ cations/cm²", "family": "thinner and thicker dipole layers between amorphous silica and largely crystalline hafnia", "design": {"dopant": "Nb", "codopant": null, "share": 50, "cations": 4}, "added_cations_1e14_per_cm2": {"Nb": 3.63}, "method": "Learned potentials made this structure. NEP89 quenched the two films, and PET-MAD relaxed them, and then, with every mass set to 25 u, melted the middle of the stack at 5000 K, held it at 3200 K for 4.5 ps, cooled it to 1400 K in 9 ps and then to 100 K, and relaxed it. r²SCAN at 500 eV (PAW, Γ point, dipole correction) then relaxed it for up to 12 steps, towards 0.12 eV/Å. Atoms tagged 0 stayed where the potentials put them, and those tagged 2 moved as one body. The undoped stacks' and crystalline oxides' values were calculated beforehand in the DFT code, with the same PAW files. A threshold shift is the vacuum step of a blank, which is the same stack with a layer of HfO₂, less this stack's. The blank's layer has as many cations as this one. What HSE06 adds to the blank is taken from a blank with eight. No cell was tested for whether bonds still join the silica to the hafnia.", "check_against_measurements": "At this dose the method failed its check. With La, Al and Y, mean shifts from the blank were 0.165 V off, where predicting no shift gives 0.166, though the three came out in the measured order. From the stack with no layer, which wasn't the check's zero, they were 0.05 V off. The measured values were interpolated or scaled from other doses, and the other elements and quantities are unchecked at this one. No measured shift was compared for Nb.", "limits": "There is no silicon channel, gate metal or fixed charge, and the layer was put at the interface by hand. The potentials have no explicit long-range electrostatics. PET-MAD's energies favour large dipoles more than r²SCAN's do, so it probably exaggerates differences between layers. The slab's free faces can set its gap. The melt's height is fixed by an assumed volume for each oxide, which the added thickness mostly repeats.", "note": "This is one small glass. Its step scatters from glass to glass by 0.6 to 1.2 V, depending on the layer, so only the mean of many is a prediction. A state's shares are as the DFT code divides it among the atoms, and another division would give other shares.", "zero_of_the_shifts": "The blank only adds HfO₂ to HfO₂, which should shift nothing, yet its vacuum step lies 0.21 ± 0.05 V from that of the stack with no layer, for an unknown cause. So the zero of these shifts is unsure by about that much, and those from the blank were mostly more negative than the measured ones.", "threshold_shift_of_all_cells_V": {"mean": -0.245, "standard_error": 0.067, "cells": 128, "mean_from_the_stack_with_no_layer": -0.032}, "r2SCAN": {"vacuum_step_hafnia_less_silica_eV": -1.232, "slab_gap_eV": 3.109, "highest_filled_state_shares": {"O": 0.93, "Si": 0.0, "Hf": 0.06, "Nb": 0.0}, "lowest_empty_state_shares": {"O": 0.32, "Si": 0.01, "Hf": 0.07, "Nb": 0.6}, "threshold_shift_V": -0.081, "largest_force_left_eV_per_angstrom": 0.089, "dopants": {"Nb": {"effective_coordination_number": 4.58, "oxygen_bond_angstrom": 1.904, "share_of_its_oxygens_on_Si": 0.63, "share_of_its_oxygens_on_Hf": 0.42}}, "Si_O_Si_bridges": 40, "oxygens_on_one_Si": 16, "O_O_bonds": 0}, "structure_from_the_learned_potentials": {"cell_angstrom": [10.5, 10.5, 28.0], "elements": "O Si O Si O O O Si Si Si Si O O O O O O O Si O O O O O O O O Si Si O O O Si Si Si Si O O O O O Si O Si Si O O Si O O O Si Si Si O O Si O O O O O O O O O O Si Si O O Si O O O O Hf O Hf O Hf O O O O O O O Hf O O O O Hf O Hf Hf Hf Hf Hf O O O O O O O O Hf Hf O O O O O O O O Hf Hf O O Hf O Hf O O Hf O Hf O Hf O O Hf O Hf O Hf Hf O Hf O O O Nb Nb O O O O O O O O O Nb Nb", "tags": "11100011011101111000110011011101001011001111000111100000000100000100000112211211111112122112122122112222121111211122211212222222211211212212112211111111111111", "positions_angstrom": [[8.257, 3.777, 11.355], [3.569, 9.021, 13.722], [6.522, 2.712, 9.689], [8.991, 2.382, 6.325], [5.299, 9.043, 7.224], [9.316, 6.219, 5.239], [10.165, 2.989, 14.93], [8.839, 0.453, 11.6], [4.609, 7.704, 7.807], [1.971, 3.283, 10.958], [6.833, 4.029, 10.585], [10.329, 10.367, 11.683], [9.418, 9.768, 7.586], [4.448, 0.806, 16.854], [7.034, 5.375, 9.693], [2.158, 7.321, 10.609], [4.012, 5.428, 9.588], [3.86, 3.095, 8.112], [1.38, 1.75, 6.684], [6.755, 5.609, 5.231], [2.955, 4.069, 12.003], [4.54, 7.846, 9.438], [10.026, 8.776, 5.238], [5.055, 3.831, 5.972], [5.647, 4.156, 11.673], [8.53, 1.113, 10.139], [8.08, 2.36, 7.679], [3.677, 6.838, 10.386], [9.716, 4.442, 11.115], [10.014, 5.437, 12.362], [10.437, 7.407, 7.437], [5.199, 8.895, 13.294], [5.292, 5.45, 5.905], [2.692, 6.386, 6.256], [2.592, 0.816, 9.368], [8.342, 5.941, 8.865], [4.304, 6.443, 11.843], [9.613, 5.34, 9.749], [0.071, 2.704, 6.597], [8.96, 0.892, 5.62], [1.888, 4.069, 9.562], [3.665, 1.218, 15.511], [0.377, 3.308, 11.336], [9.478, 6.756, 13.07], [9.948, 10.167, 6.088], [8.339, 5.241, 7.424], [8.464, 3.611, 5.406], [7.47, 1.588, 8.981], [10.457, 8.036, 13.032], [3.503, 10.397, 14.585], [2.647, 1.83, 10.659], [4.161, 2.634, 6.59], [5.199, 0.071, 7.739], [8.218, 5.172, 5.805], [0.951, 0.298, 6.086], [2.693, 2.35, 5.918], [10.4, 7.28, 5.806], [2.547, 5.174, 7.349], [3.906, 0.121, 8.717], [10.263, 8.438, 9.89], [8.208, 7.57, 8.705], [5.4, 6.366, 7.272], [3.919, 6.022, 5.222], [6.625, 0.3, 8.447], [1.715, 1.569, 8.247], [1.841, 10.01, 9.927], [4.995, 1.237, 6.613], [9.597, 8.398, 8.436], [3.162, 4.442, 8.677], [3.12, 7.67, 7.15], [1.366, 6.71, 5.404], [4.343, 4.88, 12.32], [2.737, 2.675, 18.509], [1.772, 9.798, 22.774], [1.773, 6.3, 22.778], [7.477, 3.146, 14.75], [1.364, 3.202, 17.079], [1.77, 2.798, 22.775], [2.959, 6.636, 16.173], [8.035, 6.239, 18.834], [10.12, 8.507, 15.278], [5.198, 2.709, 19.141], [0.135, 2.76, 18.754], [2.673, 4.705, 16.831], [2.805, 6.986, 18.221], [4.177, 4.551, 20.765], [4.596, 4.898, 13.926], [9.427, 4.556, 20.764], [2.923, 8.049, 22.35], [10.436, 10.455, 14.897], [2.826, 9.523, 18.469], [9.43, 8.048, 20.765], [9.484, 6.474, 14.703], [2.92, 1.049, 22.347], [6.698, 1.051, 20.961], [6.552, 6.117, 17.352], [0.337, 9.798, 21.245], [5.588, 6.3, 21.249], [4.54, 8.133, 18.552], [1.1, 8.139, 18.339], [9.424, 1.055, 20.762], [1.452, 4.551, 20.96], [9.463, 9.802, 22.713], [9.461, 2.803, 22.714], [5.236, 6.079, 19.038], [9.465, 6.3, 22.72], [6.624, 8.066, 17.927], [0.208, 6.481, 19.132], [8.442, 8.324, 18.855], [9.216, 4.553, 18.675], [6.702, 4.552, 20.959], [10.351, 4.638, 16.883], [7.879, 10.162, 19.033], [6.909, 5.634, 15.268], [4.173, 1.05, 20.764], [7.024, 6.3, 22.778], [4.214, 9.801, 22.722], [8.07, 9.063, 14.549], [3.848, 0.807, 18.705], [8.169, 1.051, 22.346], [8.728, 1.238, 16.604], [4.214, 6.298, 22.718], [8.173, 8.049, 22.349], [1.457, 8.05, 20.959], [2.92, 4.548, 22.349], [7.021, 2.802, 22.776], [6.704, 8.049, 20.96], [5.584, 2.801, 21.248], [7.023, 9.799, 22.775], [8.957, 1.245, 18.693], [4.67, 2.369, 14.872], [5.585, 9.799, 21.249], [8.098, 2.895, 19.107], [5.248, 9.915, 19.2], [0.334, 2.801, 21.245], [5.264, 4.377, 16.88], [8.171, 4.551, 22.348], [1.448, 1.05, 20.958], [8.843, 4.61, 15.455], [0.336, 6.301, 21.249], [4.766, 7.202, 16.639], [4.108, 4.205, 18.628], [4.179, 8.056, 20.767], [4.211, 2.8, 22.717], [2.546, 9.249, 12.475], [9.25, 1.395, 14.828], [7.054, 8.673, 13.111], [7.886, 4.48, 17.146], [3.164, 7.653, 14.444], [8.579, 1.266, 12.997], [2.21, 1.864, 15.866], [7.643, 9.78, 11.752], [7.917, 7.053, 12.612], [9.504, 8.329, 17.143], [1.302, 7.881, 16.275], [0.07, 9.69, 19.142], [5.772, 3.928, 15.098], [1.103, 8.929, 11.222]]}, "structure_after_r2SCAN": {"cell_angstrom": [10.5, 10.5, 28.0], "elements": "O Si O Si O O O Si Si Si Si O O O O O O O Si O O O O O O O O Si Si O O O Si Si Si Si O O O O O Si O Si Si O O Si O O O Si Si Si O O Si O O O O O O O O O O Si Si O O Si O O O O Hf O Hf O Hf O O O O O O O Hf O O O O Hf O Hf Hf Hf Hf Hf O O O O O O O O Hf Hf O O O O O O O O Hf Hf O O Hf O Hf O O Hf O Hf O Hf O O Hf O Hf O Hf Hf O Hf O O O Nb Nb O O O O O O O O O Nb Nb", "tags": "11100011011101111000110011011101001011001111000111100000000100000100000112211211111112122112122122112222121111211122211212222222211211212212112211111111111111", "positions_angstrom": [[8.264, 3.802, 11.358], [3.645, 9.095, 13.56], [6.528, 2.704, 9.703], [8.991, 2.382, 6.325], [5.299, 9.043, 7.224], [9.316, 6.219, 5.239], [10.273, 3.048, 14.883], [8.894, 0.471, 11.531], [4.609, 7.704, 7.807], [1.97, 3.248, 10.942], [6.839, 4.032, 10.587], [10.39, 10.415, 11.631], [9.418, 9.768, 7.586], [4.487, 0.884, 16.7], [7.032, 5.373, 9.686], [2.138, 7.292, 10.56], [4.021, 5.421, 9.574], [3.86, 3.095, 8.112], [1.38, 1.75, 6.684], [6.755, 5.609, 5.231], [2.947, 4.051, 11.983], [4.533, 7.843, 9.43], [10.026, 8.776, 5.238], [5.055, 3.831, 5.972], [5.65, 4.164, 11.678], [8.586, 1.139, 10.075], [8.08, 2.36, 7.679], [3.66, 6.83, 10.36], [9.736, 4.417, 11.081], [10.112, 5.408, 12.319], [10.437, 7.407, 7.437], [5.238, 8.907, 13.083], [5.292, 5.45, 5.905], [2.692, 6.386, 6.256], [2.581, 0.793, 9.354], [8.342, 5.941, 8.865], [4.289, 6.44, 11.809], [9.62, 5.326, 9.725], [0.071, 2.704, 6.597], [8.96, 0.892, 5.62], [1.892, 4.056, 9.557], [3.754, 1.3, 15.332], [0.37, 3.253, 11.29], [9.554, 6.771, 12.922], [9.948, 10.167, 6.088], [8.339, 5.241, 7.424], [8.464, 3.611, 5.406], [7.472, 1.591, 8.974], [10.534, 8.049, 12.87], [3.613, 10.478, 14.405], [2.648, 1.796, 10.648], [4.161, 2.634, 6.59], [5.199, 0.071, 7.739], [8.218, 5.172, 5.805], [0.951, 0.298, 6.086], [2.693, 2.35, 5.918], [10.4, 7.28, 5.806], [2.547, 5.174, 7.349], [3.906, 0.121, 8.717], [10.238, 8.424, 9.895], [8.208, 7.57, 8.705], [5.4, 6.366, 7.272], [3.919, 6.022, 5.222], [6.625, 0.3, 8.447], [1.715, 1.569, 8.247], [1.8, 9.977, 9.802], [4.995, 1.237, 6.613], [9.597, 8.398, 8.436], [3.162, 4.442, 8.677], [3.12, 7.67, 7.15], [1.366, 6.71, 5.404], [4.323, 4.885, 12.293], [2.714, 2.773, 18.298], [1.734, 9.927, 22.592], [1.735, 6.43, 22.597], [7.582, 3.221, 14.615], [1.36, 3.283, 16.846], [1.733, 2.927, 22.593], [2.951, 6.72, 15.992], [7.992, 6.355, 18.679], [10.111, 8.585, 15.131], [5.164, 2.832, 18.968], [0.115, 2.868, 18.555], [2.672, 4.788, 16.647], [2.783, 7.112, 18.023], [4.14, 4.68, 20.583], [4.552, 4.944, 13.897], [9.389, 4.685, 20.582], [2.885, 8.178, 22.168], [10.378, 10.528, 14.748], [2.787, 9.651, 18.251], [9.393, 8.177, 20.583], [9.526, 6.554, 14.558], [2.882, 1.178, 22.165], [6.66, 1.18, 20.78], [6.536, 6.236, 17.187], [0.299, 9.928, 21.063], [5.55, 6.429, 21.067], [4.517, 8.251, 18.364], [1.074, 8.264, 18.149], [9.386, 1.184, 20.58], [1.414, 4.68, 20.778], [9.426, 9.932, 22.531], [9.424, 2.932, 22.533], [5.205, 6.202, 18.86], [9.427, 6.429, 22.539], [6.596, 8.19, 17.73], [0.179, 6.607, 18.95], [8.405, 8.446, 18.681], [9.22, 4.681, 18.497], [6.664, 4.681, 20.777], [10.382, 4.775, 16.724], [7.849, 10.279, 18.874], [6.922, 5.712, 15.069], [4.136, 1.179, 20.583], [6.986, 6.429, 22.596], [4.176, 9.93, 22.541], [8.037, 9.016, 14.389], [3.814, 0.92, 18.522], [8.131, 1.18, 22.165], [8.688, 1.326, 16.449], [4.176, 6.427, 22.536], [8.136, 8.178, 22.167], [1.419, 8.179, 20.777], [2.882, 4.677, 22.167], [6.983, 2.931, 22.594], [6.666, 8.178, 20.779], [5.546, 2.93, 21.067], [6.985, 9.928, 22.593], [8.922, 1.368, 18.525], [4.804, 2.412, 14.706], [5.547, 9.928, 21.068], [8.077, 3.031, 18.905], [5.206, 10.029, 19.024], [0.297, 2.93, 21.064], [5.303, 4.444, 16.737], [8.134, 4.68, 22.166], [1.411, 1.179, 20.776], [8.901, 4.702, 15.299], [0.299, 6.43, 21.067], [4.756, 7.259, 16.464], [4.08, 4.312, 18.445], [4.141, 8.185, 20.586], [4.173, 2.929, 22.535], [2.617, 9.318, 12.32], [9.248, 1.516, 14.703], [7.088, 8.621, 12.923], [7.911, 4.632, 16.958], [3.197, 7.746, 14.291], [8.588, 1.33, 12.877], [2.302, 1.97, 15.648], [7.735, 9.77, 11.637], [8.017, 7.026, 12.405], [9.489, 8.438, 16.977], [1.291, 7.977, 16.083], [0.044, 9.815, 18.955], [5.844, 4.002, 14.974], [1.121, 8.937, 11.169]]}, "run_times": ["melt and quench of 2 cells with the learned potential PET-MAD, 64 runs (158 atoms): 1,985 to 5,702 s each on 4 vCPUs (AMD EPYC, Intel Xeon).", "r²SCAN relaxation, 128 runs (158 atoms): 85 to 743 s each on 16 vCPUs (AMD EPYC, Intel Xeon).", "HSE06 single point, 4 runs (158 atoms): 402 to 542 s each on 16 vCPUs (AMD EPYC)."]}